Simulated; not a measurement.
{"formula": "Na2HPO3·5H2O", "space_group": "Pmn2_1", "property": "Pockels effect", "method": {"name": "r²SCAN perturbation theory for χ⁽²⁾, the Raman tensors and the Born charges, and r²SCAN+rVV10 finite displacements for the vibrations at Γ, in a clamped cell at 0 K and at low optical frequency", "program": "The DFT code, with our own scripts for combining those by Veithen, Gonze and Ghosez's formula", "known_error": "In our tests on ten bulk crystals with gaps over 1.5 eV in r²SCAN, a main entry was typically 16% from the measured one and 0.6 to 1.3 times it, but three or four times off against films of AlN and GaN, and other entries were rougher."}, "notes": ["r is in Voigt's notation, with x, y and z along a, b and c. Symmetry gives the entries that aren't listed, and all change sign in the inverted crystal.", "Each largest value is over all polarisations of the light and directions of the field. The field's sense, which isn't given, is the one that makes r positive, and its parts' signs follow that.", "A field E changes the refractive index n by −n³rE/2.", "The groups that contain hydrogen are held in one orientation here. In a real crystal such groups often turn or are disordered, which can average their share of the effect away.", "The remaining notes are on the crystal's structure and ground state.", "The gap in r²SCAN+rVV10 is typically 20 to 30% too narrow, by our tests."], "values": {"largest_r_pm_per_V": 0.47, "largest_n3r_pm_per_V": 1.49, "largest_n3r_over_the_permittivity_along_the_field_pm_per_V": 0.32, "of_the_largest_r": {"light_polarised": "along b", "field": "along c", "electrons_part_pm_per_V": 0.07, "ions_part_pm_per_V": 0.4, "clamped_permittivity_along_the_field": 4.64, "vibrations_that_give_most": [{"frequency_cm-1": 108, "part_pm_per_V": 0.52, "kinetic_energy": "55% on Na and 34% on O"}, {"frequency_cm-1": 971, "part_pm_per_V": 0.22, "kinetic_energy": "83% on O and 13% on P"}]}, "r_pm_per_V": {"r23": 0.47, "r13": -0.4, "r51": -0.36, "r42": 0.29, "r33": 0.03}, "electrons_parts_pm_per_V": {"r23": 0.07, "r13": -0.19, "r51": -0.19, "r42": 0.07, "r33": 0.02}, "ions_parts_pm_per_V": {"r23": 0.4, "r13": -0.21, "r51": -0.18, "r42": 0.22, "r33": 0.01}, "refractive_indices_for_light_polarised": {"along a": 1.459, "along b": 1.473, "along c": 1.456}}, "measured": ["Measured: refractive index 1.443 (at 589 nm, 298 K)."], "structure": {"cell": {"a": 7.061, "b": 6.401, "c": 8.981}, "sites": [["Na", "2a", 0, 0.0076, 0], ["Na", "2a", 0, 0.963, 0.424], ["H", "2a", 0, 0.3972, 0.4972], ["H", "4b", 0.1113, 0.6841, 0.1935], ["H", "4b", 0.1673, 0.9453, 0.7569], ["H", "4b", 0.2169, 0.3454, 0.8977], ["H", "4b", 0.208, 0.7137, 0.7969], ["H", "4b", 0.2517, 0.3651, 0.0683], ["P", "2a", 0, 0.3527, 0.6512], ["O", "2a", 0, 0.1162, 0.6669], ["O", "2a", 0, 0.776, 0.192], ["O", "4b", 0.1796, 0.4557, 0.7141], ["O", "4b", 0.2304, 0.8565, 0.8307], ["O", "4b", 0.2371, 0.2631, 0.9882]], "relaxed_in": "r²SCAN+rVV10", "starting_structure": "a measured one from the Crystallography Open Database"}, "ground_state": {"method": "r²SCAN+rVV10", "program": "dft", "energy_above_hull_meV_per_atom": 10, "magnetic_order": "none"}, "notes_on_the_results": {"notes": ["The electrons' response keeps r²SCAN's own gap, which is about 6.1 eV on its k-mesh, though a mesh can miss the band edges. The cell is clamped, as above its acoustic resonances, so the part that a piezoelectric strain adds is left out.", "An assumed error of 0.06 eV/Å² in the force constants could change the largest r by about 0.10 pm/V.", "The product n³r is largest for about the same light and field as r.", "The ratio of n³r to the clamped permittivity along the field is largest for about the same light and field as r.", "The remaining notes are on the crystal's structure and ground state.", "Its volume ends 5% smaller than in the measured structure from which it began. The calculation leaves out thermal and zero-point expansion."]}, "run_times": {"this_property": ["r²SCAN DFPT Raman tensors and χ⁽²⁾ with their ground state (44 atoms, 18 k-points, further k-points of its own for the field's response): 99 s on 16 vCPUs (Intel Xeon).", "r²SCAN+rVV10 finite-difference Γ-point phonons with their ground state (44 atoms, 24 k-points): 3.1 min on 16 vCPUs (AMD EPYC).", "r²SCAN DFPT permittivity and Born charges with their ground state (44 atoms, 24 k-points, further k-points of its own for the field's response): 19 s on 16 vCPUs (AMD EPYC).", "Together these used 81 vCPU-minutes."]}}